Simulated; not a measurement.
{"formula": "K2MnCr2S6", "space_group": "C2/m", "property": "Bader charges", "method": {"name": "r²SCAN, with Bader's analysis of the density", "program": "our DFT code", "known_error": "In our tests on over 100 crystals, our DFT code's and VASP's mean charges of an element differed by 0.01 e in the median, and by about 0.3 e at most, in perchlorates, where our DFT code's match a calculation with all the electrons."}, "notes": ["A Bader charge is not an oxidation state: in a salt it's usually smaller, and in an alloy it also counts how the atoms share the space.", "Our own script averages the atoms' charges, and gives any maximum of the density on a bond between two like atoms of a non-metal or metalloid to those atoms.", "The remaining notes are on the crystal's structure and ground state.", "r²SCAN can choose the wrong magnetic order, or give one to a crystal that really has none."], "caution": "The crystal's structure or ground state is in some doubt; see the notes after the results.", "values": {"mean_charges_e": {"K": 0.82, "Mn": 1.38, "Cr": 1.42, "S": -0.98}, "mean_basin_volumes_Å3": {"K": 21.2, "Mn": 9.3, "Cr": 9.7, "S": 26.9}}, "structure": {"cell": {"a": 6.114, "b": 10.579, "c": 7.625, "beta": 105.77}, "sites": [["K", "4g", 0, 0.1681, 0], ["Mn", "2c", 0, 0, 0.5], ["Cr", "4h", 0, 0.3327, 0.5], ["S", "4i", 0.27, 0, 0.3255], ["S", "8j", 0.2239, 0.1632, 0.6745]], "relaxed_in": "r²SCAN", "starting_structure": "a calculated one from the Alexandria database"}, "ground_state": {"method": "r²SCAN", "program": "our DFT code", "energy_above_hull_meV_per_atom": 3, "magnetic_order": "ferromagnetic", "kind_of_order_is_decided_in_this_method": false}, "notes_on_the_results": {"notes": ["The basins leave out 2% of the cell, where the density is under 0.001 electrons per bohr³.", "The remaining notes are on the crystal's structure and ground state.", "The magnetic order is undecided, since the lowest states are too close to rank with confidence.", "The gap depends on the order: in r²SCAN and on the same k-points, another state, with opposed spins and no net moment, has a gap that is 0.08 eV wider.", "Without a U, the gap in r²SCAN of a compound with moments on an open d shell can be several times too narrow."]}, "run_times": {"this_property": ["Our DFT code, r²SCAN single point with Bader charges (11 atoms, 192 k-points, spin-polarised): 24 s on 16 vCPUs (AMD EPYC)."]}}